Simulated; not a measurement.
{"formula": "VTe5", "space_group": "Cmcm", "property": "Bader charges", "method": {"name": "r²SCAN+rVV10, with Bader's analysis of the density", "program": "our DFT code", "known_error": "In our tests on over 100 crystals, our DFT code's and VASP's mean charges of an element differed by 0.01 e in the median, and by about 0.3 e at most, in perchlorates, where our DFT code's match a calculation with all the electrons."}, "notes": ["Sites are numbered by element in the order of the structure's list, and are given only where an element's atoms differ by 0.05 e or more.", "A Bader charge is not an oxidation state: in a salt it's usually smaller, and in an alloy it also counts how the atoms share the space.", "Our own script averages the atoms' charges, and gives any maximum of the density on a bond between two like atoms of a non-metal or metalloid to those atoms.", "Electrons between the atoms, as in an electride, count as an atom's unless the density has a maximum there.", "The values leave out spin–orbit coupling.", "The remaining notes are on the crystal's structure and ground state.", "r²SCAN+rVV10 can give a metal moments that are too large, or that the real one lacks, and can choose the wrong order."], "values": {"mean_charges_e": {"V": 1.17, "Te": -0.23}, "charges_of_unlike_sites_e": {"Te1": -0.41, "Te2": -0.1, "Te3": -0.28}, "mean_basin_volumes_Å3": {"V": 11.5, "Te": 35.3}}, "structure": {"cell": {"a": 3.93, "b": 14.374, "c": 13.433}, "sites": [["V", "4c", 0, 0.1874, 0.25], ["Te", "4c", 0, 0.8297, 0.25], ["Te", "8f", 0, 0.2896, 0.0701], ["Te", "8f", 0, 0.4246, 0.6509]], "relaxed_in": "r²SCAN+rVV10", "starting_structure": "a calculated one from the Open Quantum Materials Database"}, "ground_state": {"method": "r²SCAN+rVV10", "program": "our DFT code", "energy_above_hull_meV_per_atom": 73, "magnetic_order": "antiferromagnetic"}, "run_times": {"this_property": ["Our DFT code, r²SCAN+rVV10 single point with Bader charges (24 atoms, 120 k-points, spin-polarised): 1.8 min on 16 vCPUs (AMD EPYC)."]}}